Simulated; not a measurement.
{"formula": "Bi2I4O13", "space_group": "P2_12_12_1", "property": "relaxed structure and ground state", "method": {"name": "r²SCAN", "program": "VASP 6.6.1", "in_general": "The crystal is relaxed with density functional theory in VASP, a plane-wave PAW code, using r²SCAN, a meta-GGA functional, with spin. DFT starts from a learned potential's guess (PET-MAD or PET-OMat) where that lies near the starting structure, and from the starting structure too where the guess goes far. A few collinear magnetic orders are tried wherever a moment survives, and the relaxation keeps the starting symmetry unless such an order lowers it. All this is at 0 K, for perfectly ordered crystals, without zero-point energy, spin–orbit coupling, a Hubbard U or long-range dispersion forces. VASP gives the energies, forces and stresses, and our own optimiser moves the atoms and the cell, with the stress corrected for the finite cutoff.", "caveats": ["Spin–orbit coupling, which is left out, may narrow this gap. In our tests on 266 insulators with bismuth, pooled over methods from PBE and r²SCAN to hybrids and G₀W₀, it took 0.45 eV off the gap in the median, and up to 1.7."]}, "structure": {"cell": {"a": 5.758, "b": 12.375, "c": 16.943}, "sites": [["Bi", "4a", 0.212, 0.153, 0.1737], ["Bi", "4a", 0.2325, 0.5127, 0.203], ["I", "4a", 0.0612, 0.1409, 0.9692], ["I", "4a", 0.1168, 0.549, 0.9272], ["I", "4a", 0.1831, 0.8285, 0.237], ["I", "4a", 0.2373, 0.8336, 0.9099], ["O", "4a", 0.0259, 0.07, 0.3969], ["O", "4a", 0.0388, 0.5082, 0.5591], ["O", "4a", 0.0404, 0.6322, 0.4268], ["O", "4a", 0.0621, 0.1675, 0.5575], ["O", "4a", 0.0786, 0.5362, 0.8206], ["O", "4a", 0.0945, 0.9455, 0.551], ["O", "4a", 0.0867, 0.3306, 0.2027], ["O", "4a", 0.0909, 0.8469, 0.8146], ["O", "4a", 0.1024, 0.2894, 0.3899], ["O", "4a", 0.0912, 0.9824, 0.224], ["O", "4a", 0.1079, 0.1526, 0.8146], ["O", "4a", 0.1329, 0.6672, 0.2637], ["O", "4a", 0.1908, 0.7172, 0.5607]], "relaxed_in": "r²SCAN", "starting_structure": "a measured one from the Crystallography Open Database", "before_relaxation": {"space_group": "P2_12_12_1", "cell": {"a": 5.683, "b": 12.394, "c": 16.849}, "sites": [["Bi", "4a", 0.216, 0.1559, 0.175], ["Bi", "4a", 0.2277, 0.5123, 0.2027], ["I", "4a", 0.0604, 0.1405, 0.97], ["I", "4a", 0.1202, 0.547, 0.9276], ["I", "4a", 0.1887, 0.8279, 0.2353], ["I", "4a", 0.236, 0.8325, 0.9115], ["O", "4a", 0.0286, 0.0683, 0.3987], ["O", "4a", 0.0369, 0.5066, 0.5579], ["O", "4a", 0.0416, 0.632, 0.4238], ["O", "4a", 0.0634, 0.1642, 0.5576], ["O", "4a", 0.0818, 0.537, 0.8196], ["O", "4a", 0.0861, 0.9418, 0.5498], ["O", "4a", 0.0867, 0.3312, 0.2025], ["O", "4a", 0.0867, 0.8439, 0.8164], ["O", "4a", 0.0963, 0.2881, 0.3918], ["O", "4a", 0.0968, 0.9816, 0.2249], ["O", "4a", 0.1012, 0.1552, 0.8149], ["O", "4a", 0.1296, 0.6646, 0.2623], ["O", "4a", 0.1964, 0.7158, 0.5593]]}}, "values": {"volume_Å3_per_atom": 15.89, "density_g_per_cm3": 6.24, "formation_energy_eV_per_atom": -0.644, "cohesive_energy_eV_per_atom": 3.07, "band_gap_eV": 3.65, "least_direct_gap_eV": 3.65, "magnetic_order": "none"}, "measured": ["Measured at 163 K: a = 5.683 Å, b = 12.394 Å and c = 16.849 Å (Cao et al., Inorganic Chemistry, 2011; COD 4327180). The relaxed volume is 1.7% larger. In the measured cell, the relaxed fractional coordinates put every atom within 0.07 Å of its measured place."], "notes_on_the_results": {"notes": ["Relaxed Bi₂I₄O₁₃: space group P2_12_12_1, 76 atoms in the primitive cell, 15.89 Å³ per atom, 6.24 g/cm³", "Neighbours: Bi1 has 7 O at 2.25 to 2.66 Å [1 more O at 3.15 Å]. Bi2 has 8 O (5 at 2.25 to 2.40 and 3 at 2.71 to 2.99 Å). I1, I2 and I4 have 3 O at 1.80 to 1.86 Å [IO₃ trigonal pyramid]. I3 has 4 O at 1.80 to 2.07 Å. O1, O3 and O5 have 1 I at 1.83 to 1.86 Å and 1 Bi at 2.25 to 2.36 Å (I–O–Bi 120 to 144°). O2, O6 and O13 have 1 I at 1.80 to 1.81 Å and 1 Bi at 2.56 to 2.78 Å (I–O–Bi 117 to 136°). O4 and O9 have 1 I at 1.81 Å. O7, O10 and O12 have 1 I at 1.86 to 2.07 Å and 2 Bi at 2.25 to 2.40 Å. O8 has 1 I at 1.83 Å and 2 Bi at 2.64 and 2.71 Å. O11 has 1 I at 1.80 Å and 1 Bi at 2.99 Å (I–O–Bi 120°). The shortest Bi–Bi distance is 3.73 Å.", "Formation energy: −0.644 eV per atom, from rhombohedral Bi (space group R-3m), solid I₂ (space group Cmce) and O₂ molecules.", "Magnetism: no moments survive from a start with parallel spins.", "Band gap (r²SCAN): 3.65 eV, direct, at Γ. Spin–orbit coupling, which is left out, may narrow this gap. In our tests on 266 insulators with bismuth, pooled over methods from PBE and r²SCAN to hybrids and G₀W₀, it took 0.45 eV off the gap in the median, and up to 1.7."]}, "run_times": {"this_calculation": ["The learned potential PET-MAD, first guess at the structure, which DFT may not use (76 atoms): 23 s on 4 vCPUs (AMD EPYC).", "VASP, r²SCAN single point, 2 runs (76 atoms): 26 min (6 k-points, spin-polarised, light settings) and 92 min (20 k-points) on 16 vCPUs (Intel Xeon).", "The learned potential PET-OMat, finite-difference Hessian to precondition DFT's relaxation (76 atoms): 50 s on 4 vCPUs (Intel Xeon).", "VASP, r²SCAN relaxation (76 atoms, 6 k-points, 6 steps): 95 min on 16 vCPUs (Intel Xeon).", "VASP, r²SCAN single point with band energies (76 atoms, 8 k-points, bands at 36 k-points): 4.1 h on 16 vCPUs (Intel Xeon).", "Together these used 122 vCPU-hours."]}}